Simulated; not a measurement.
{"formula": "Rb2BeO2", "space_group": "C2/m", "property": "band gap", "method": {"name": "HSE06, without phonons or spin–orbit coupling, but for the values that name the coupling", "program": "dft", "known_error": "In our tests on 150 semiconductors to which it gave 1 to 4 eV, HSE06 missed the measured gap by 0.3 eV on average, and was up to about 1 eV too narrow in ionic ones."}, "notes": ["Coordinates of k are in the reciprocal axes of the conventional cell."], "values": {"band_gap_eV": 3.63, "gap_type": "indirect", "valence_top_at": "zone-boundary point k = (1, 0, −0.5)", "conduction_bottom_at": "Γ", "least_direct_gap_eV": 3.72, "least_direct_gap_at": "Γ", "band_gap_with_spin_orbit_eV": 3.63}, "structure": {"cell": {"a": 11.849, "b": 5.505, "c": 8.414, "beta": 133.51}, "sites": [["Rb", "4i", 0.1226, 0, 0.4498], ["Rb", "4i", 0.279, 0, 0.1856], ["Be", "4i", 0.4705, 0, 0.8543], ["O", "4i", 0.3618, 0, 0.9046], ["O", "4i", 0.4227, 0, 0.6369]], "relaxed_in": "r²SCAN", "starting_structure": "a calculated one from the Open Quantum Materials Database"}, "ground_state": {"method": "r²SCAN", "program": "dft", "energy_above_hull_meV_per_atom": 13, "band_gap_eV": 2.69, "magnetic_order": "none"}, "notes_on_the_results": {"notes": ["Spin–orbit coupling doesn't change the gap in r²SCAN on this structure, and so is taken not to change HSE06's.", "The remaining notes are on the crystal's structure and ground state.", "The crystal lies 13 meV per atom above another structure of this formula, one built by analogy with a form of K₂BeO₂, in space group P2_1/c."]}, "run_times": {"this_property": ["HSE06 single point with band energies (10 atoms, 45 k-points, bands at 5 k-points): 12 s on 16 vCPUs (AMD EPYC).", "r²SCAN+SOC single point with band energies (10 atoms, 45 k-points, with a search for the band edges over many further k-points): 11 s on 16 vCPUs (Intel Xeon).", "Together these used 6.1 vCPU-minutes.", "Of these, the runs added for a study of the band edges with spin–orbit coupling (methods run: r²SCAN+SOC) used 2.9 vCPU-minutes.", "A calculation may also rest on runs that weren't added for it."]}}